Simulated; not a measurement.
{"formula": "Cu2HgGeSeS3", "space_group": "Cm", "property": "point defect", "of": {"defect": "Mg on Cu's site"}, "method": {"name": "r²SCAN supercell at one k-point, searched from several starting structures in PBEsol, corrected for its size, and set against HSE06's band edges", "program": "VASP 6.6.1, with our DFT code for the band edges and the permittivity, and pydefect 0.10.1 for the correction"}, "notes": ["The remaining notes are on the crystal's structure and ground state.", "r²SCAN puts Cu's and Ag's filled d levels too high, so such a compound's gap is typically 0.6 to 1.1 eV too narrow, and can close."], "caution": "Some of these results are doubtful; see the notes after them.", "structure": {"cell": {"a": 7.894, "b": 7.877, "c": 6.596, "beta": 126.21}, "sites": [["Cu", "4b", 0, 0.2351, 0], ["Hg", "2a", 0.4911, 0, 0.4839], ["Ge", "2a", 0.9815, 0, 0.4806], ["Se", "2a", 0.3548, 0, 0.7649], ["S", "2a", 0.8938, 0, 0.7505], ["S", "4b", 0.3546, 0.2751, 0.2156]], "relaxed_in": "r²SCAN", "starting_structure": "a calculated one from the Open Quantum Materials Database"}, "values": {"host_band_gap_eV": 0.94, "stable_charges": [1, 0], "further_charges_may_be_stable": true, "transition_levels": [{"charges": "+1/0", "above_valence_band_eV": 0.94, "below_conduction_band_eV": 0.01, "kind": "shallow donor"}], "formation_energy_with_fermi_level_at_valence_band_top_eV": {"+1": -0.07, "0": 0.87}, "formation_energy_with_fermi_level_in_mid_gap_eV": 0.41, "growth_for_these_energies": {"favours_the_defect": "most", "chemical_potentials_from_elements_at_0_K_eV": {"Mg": -2.88, "Cu": -0.35}, "in_equilibrium_with": ["the phases into which the crystal would decompose, in its place", "elemental Ge", "solid GeS₂ from the Materials Project", "solid Cu₅Ge₂S₇ (structure by analogy)", "solid Mg₂GeS₄ from the Materials Project"]}}, "ground_state": {"method": "r²SCAN", "program": "our DFT code", "energy_above_hull_meV_per_atom": 24, "magnetic_order": "none"}, "notes_on_the_results": {"notes": ["Charges from +1 to −1 were calculated, in a supercell of 48 atoms whose images lie 10.3 Å apart. There, at one mean-value k-point, away from Γ, VASP relaxed ten defect structures with PBEsol, and then, with r²SCAN, the best at each charge that the defect held. A relaxation stops, often at its first step in the second functional, once it is predicted to gain under 4 meV more in the first or 8 meV in the second, and that gain is counted. One that runs out of steps may have up to 50 meV left. The size correction (after Kumagai and Oba) uses a static permittivity of 12.9 to 16.3 by axis, from our DFT code's perturbation theory with r²SCAN. That functional gives this crystal a direct gap of only 0.24 eV, so the permittivity is a rough one, from a coarse k-mesh that avoids the points of high symmetry.", "Aligned by the mean electrostatic potential, HSE06's valence-band top lies 0.58 eV below r²SCAN's, and its conduction-band bottom 0.12 eV above r²SCAN's, whose gap is 0.24 eV with the supercell's settings. These values leave out spin–orbit coupling, which hardly changes the ground state's gap. Unless it is said below, a deep level stays put while those edges move, so its depth changes by that edge's shift.", "The level (+1/0) is shallow: no deeper state of its electron was found by a search that began in PBEsol, and a hydrogen-like model with a calculated band mass of 0.11 free-electron masses binds it by under 0.01 eV.", "At a charge of +1, it has 3 S at 2.42 Å and 1 Se at 2.52 Å, where Cu had 3 S at 2.29 Å and 1 Se at 2.44 Å.", "These energies put the crystal 24 meV per atom above its competing phases of other formulas, which is within the functional's error, so it is taken as level with them, which narrows the chemical potentials' range or fixes them.", "At a charge of −1 the extra electrons spread widely from each of the search's usual starting structures that settled in PBEsol, whose conduction band lies too low. So four distorted starting structures were relaxed again at a k-point where that band lies 0.35 eV higher. None gave a settled structure with those electrons localised in the gap. A DX centre isn't ruled out.", "With the Fermi level less than 0.07 eV above the valence-band top its energy is below zero, so it would form until it had pushed the Fermi level back.", "With so narrow a gap in r²SCAN the bands are far from parabolic, so the band mass is rough, and so is a shallow level's depth. Only the nearest neighbours are listed, so longer bonds may be left out."], "on_the_method": {"known_error": "Twenty donors' levels were 0.15 eV from measured ones on average, but the seven deeper than 0.1 eV were 0.4 off and the worst 1.4; formation energies were 0.5 eV off for Schottky and Frenkel pairs, nearly all in halides, and a like calculation of neutral oxygen vacancies was 0.8 eV off."}}, "run_times": {"this_property": ["Our DFT code, r²SCAN single point (8 atoms, 60 k-points): 10 s on 4 vCPUs (AMD EPYC).", "Our DFT code, HSE06 single point with band energies, 2 runs (8 atoms, 100 k-points): 84 s (bands at 3 k-points) and 1.8 min (bands at 5 k-points) on 16 vCPUs (AMD EPYC).", "Our DFT code, HSE06 single point (8 atoms, 100 k-points): 56 s on 16 vCPUs (AMD EPYC).", "Our DFT code, r²SCAN single point with band energies (8 atoms, 128 k-points, bands at 4 k-points): 15 s on 4 vCPUs (AMD EPYC).", "Our DFT code, r²SCAN DFPT permittivity and Born charges with their ground state (8 atoms, 60 k-points): 2.8 min on 16 vCPUs (AMD EPYC).", "Our DFT code, r²SCAN DFPT Γ-point phonons with their ground state (8 atoms, 60 k-points): 13 min on 16 vCPUs (AMD EPYC).", "pydefect, finite-size charge corrections, 9 runs: 2 to 3 s each on 4 vCPUs, summing to 20 s.", "Its runs, timed or not, include those on the perfect crystal, and any on an element, but not those behind its hull of competing phases."]}}